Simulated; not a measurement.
{"formula": "LaTa7O19", "space_group": "P-6c2", "property": "core-level shift in X-ray photoemission", "of": {"line": "O 1s", "reference": "IrO₂, in space group 136"}, "method": {"name": "r²SCAN without spin–orbit coupling, with a core electron taken out of one atom in a supercell of 162 atoms, and the valence electrons relaxed (ΔSCF). Our own script subtracts the reference crystal's result", "program": "VASP 6.6.1, with our DFT code and pydefect 0.10.1 for a charged supercell's images", "known_error": "In our tests on 16 lines of oxides with a gap, 11 shifts were 0.4 to 1.5 eV above the measured ones, by 1.1 on average, and the others, which were Ti's and those of the narrow-gap Bi₂O₂Se, were up to 0.8 below them."}, "notes": ["The hole leaves the supercell charged. The screening part includes a correction of +0.26 eV for its periodic images, with the electrons' permittivity of 5.0 to 5.3 that our DFT code gives in r²SCAN.", "Counted from the valence band's top, as the known error's measurements of such crystals are too, a shift tells as much of that top as of the atom's charge. Counted from the Fermi level, as most spectra are, the line would lie higher by up to that top's real distance from the conduction band. The top is r²SCAN's, whose error differs between kinds of state, so a small shift between two crystals with unlike tops may be the functional's.", "The sites of O are numbered as the structure lists them, and a value without a site is the mean over its atoms.", "A positive shift is a higher binding energy than the reference's. The initial-state part is from the level's depth in the ground state, and the screening part is positive where the hole is screened less well than in the reference. Satellites, vibrations and surfaces are left out.", "The level's depth is from the crystal's own cell, and the screening part from two runs of the supercell with the same settings, with the hole and without. There the hole's atom is a species of its own, and the others may have softer PAW files.", "The reference was calculated at its measured structure.", "The remaining notes are on the crystal's structure and ground state.", "In a wide-gap oxide of Ti, V, Nb, Ta, Mo or W, the gap in r²SCAN is typically 0 to 15% below the measured edge of absorption, by our tests.", "With spin–orbit coupling a gap in r²SCAN is usually too narrow, so it needn't be nearer the real one than the gap without."], "caution": "The crystal's structure or ground state is in some doubt; see the notes after the results.", "values": {"binding_energy_from_the_valence_band_top_eV": 527.91, "binding_energy_shift_eV": -2.09, "initial_state_part_eV": -3.49, "screening_part_eV": 1.39, "binding_energy_from_the_valence_band_top_by_site_eV": {"O1": 528.38, "O2": 528.02, "O3": 527.79, "O4": 527.88, "O5": 527.8}, "binding_energy_shift_by_site_eV": {"O1": -1.62, "O2": -1.98, "O3": -2.21, "O4": -2.12, "O5": -2.2}, "initial_state_part_by_site_eV": {"O1": -3.16, "O2": -3.56, "O3": -3.55, "O4": -3.52, "O5": -3.52}, "screening_part_by_site_eV": {"O1": 1.53, "O2": 1.57, "O3": 1.34, "O4": 1.39, "O5": 1.31}, "counted_from": "the valence band's top", "reference_counted_from": "the Fermi level"}, "structure": {"cell": {"a": 6.243, "c": 20.029}, "sites": [["La", "2a", 0, 0, 0], ["Ta", "2c", "1/3", "2/3", 0], ["Ta", "12l", 0.0265, 0.3351, 0.1563], ["O", "4g", 0, 0, 0.1327], ["O", "4h", "1/3", "2/3", 0.1681], ["O", "6k", 0.0425, 0.2905, 0.25], ["O", "12l", 0.0977, 0.3888, 0.0575], ["O", "12l", 0.4206, 0.0877, 0.6538]], "relaxed_in": "r²SCAN", "starting_structure": "a calculated one from the Materials Project"}, "ground_state": {"method": "r²SCAN", "program": "our DFT code", "energy_above_hull_meV_per_atom": 0, "magnetic_order": "none"}, "notes_on_the_results": {"notes": ["The remaining notes are on the crystal's structure and ground state.", "The ground state's band edges weren't searched for again with spin–orbit coupling, so its gap with that may be too wide."]}, "run_times": {"this_property": ["Our DFT code, r²SCAN DFPT permittivity and Born charges with their ground state (54 atoms, 32 k-points, further k-points of its own for the field's response): 53 s on 16 vCPUs (AMD EPYC).", "pydefect, image-charge correction: 2 s on 4 vCPUs (AMD EPYC).", "Its runs, timed or not, include those on its reference."]}}